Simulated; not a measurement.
{"subject": "A step of wet etching: the As–O bond of As(OH)₂–OAs(OH)₂, attacked in water by water, with 3 further water molecules", "context": "The cluster is a free molecule that stands for one site of the native oxide of a III–V compound of As, with no lattice to hold it. The etchant is met in rinses and every aqueous bath. Clusters and etchants are crossed systematically, so this needn't be a workable etch, and one step's rate isn't a film's etch rate.", "cluster_smiles": "O[As](O)[O:2][As:1](O)O", "etchant_smiles": "[OH2:3]", "numbered_atoms": "1 is the centre, 2 leaves it, and 3 or an atom like it attacks. Protons on N, O, S and halogens are free to move, so the names are of the starting forms.", "total_charge": 0, "method": {"search": "A learned potential (OrbMol-v2), with a correction for the solvent that we fitted to DFT, searched at random for the complexes, intermediates and saddles, with protons passing directly or by way of the other molecules. It kept only paths on which the named etchant breaks the named bond, though a water may bind the centre too, and which leave the cluster's other bonds whole. So an attack by another of the molecules, on another bond or on a capping group may be faster. Most of that search ran on a quicker network that we taught to copy the potential, which then refined the lowest. All structures are closed shells, so no path by way of radicals, or of the solid's own electrons and holes, was searched.", "structures_and_vibrations": "B3LYP-D4 in PySCF, in a C-PCM continuum of water with SMD's radii (but at least 2 Å for metals), then converged the lowest candidates, followed each saddle downhill to both its ends by relaxations in short steps, and gave the vibrations, by differences of its forces. Its basis is def2-SVP on H to F, and def2-TZVP on heavier atoms without the main groups' f functions, with diffuse functions on N, chalcogens and halogens. Every structure, vibration and energy here is from DFT or beyond. ", "energies": "Final energies are single points by PySCF, in the def2-TZVPD basis with density fitting, in SMD's continuum of water at 25 °C, with SMD18's radii for Br and I and at least 2 Å for each metal. Elements past Kr have def2's scalar-relativistic core potentials, and there is no other relativity, no spin–orbit coupling and no counterpoise correction. The second continuum is C-PCM, with 1.2 times the van der Waals radii (1.32 Å for H, and at least 2.4 Å for metals) and no surface tensions. The values in a vacuum are on the same structures. There most ions with two or more negative charges don't bind their last electrons, which only the basis holds in. CCSD(T) is a composite estimate of its basis limit in a vacuum, with ωB97M-V's solvation energy added: Hartree–Fock in quadruple zeta, MP2's correlation extrapolated from triple and quadruple zeta (both by PySCF), and Psi4's DLPNO-CCSD(T) less its local MP2 in triple zeta, with its normal cut-offs, but for a tight one on pairs and looser ones on triples. The bases are jun-cc-pV(n+d)Z for H, B to F and Al to Cl, cc-pwCVnZ for the d block, and aug-cc-pwCVnZ less its highest diffuse shell for the heavier p block, with core potentials from Cu on. The d block's outer cores and the heavier p block's d shells are correlated, and other cores are frozen. On 14 small reactions of ours, the local approximation was 0.014 eV (0.6% of their mean size) from canonical CCSD(T) on average, and at most 0.04 eV (3%), and bound every complex a little too weakly.", "charges_and_bond_orders": "Charges, Wiberg's bond orders (both in intrinsic atomic orbitals) and frontier levels are ωB97M-V's in SMD. Atoms are numbered by their lines in that point's own structure, and angles are in degrees.", "free_energies": "A free energy adds to each method's energy the zero-point and thermal terms of a rigid rotor and harmonic oscillator, with Grimme's free-rotor entropy for soft modes, at 1 mol/L. Each state is the lowest arrangement that was found for it, with no symmetry number or entropy of conformers, so values are for one bond. Changes of conformer and of hydrogen bonds, the moves of protons away from an intermediate's centre or within the reactants' and products' complexes, and a metal's uptake of water are all taken to be fast.", "barriers_and_rates": "The barrier is the largest rise in free energy along the path, from the separate reactants, their complex, or any intermediate that is reached before that rise's top. B3LYP-D4, with estimated thermal terms, judges which minima off the path are so reached. But where such a minimum seemed deep enough to raise the barrier, and its way in lay within about 30 kJ/mol of that top, ωB97M-V at 25 °C settles it for all methods. Every method's barrier is along the path that is lowest by ωB97M-V, which needn't be its own lowest. Rates are Eyring's, with no tunnelling or recrossing. The continuum is that of pure water at 25 °C at every temperature, which is a rough stand-in for a hot or concentrated bath, and its own entropy is counted in the energy. Bringing molecules together costs a gas's entropy here, so a barrier from the separate reactants probably grows too fast with temperature, by roughly 15 kJ/mol in 100 K, and these rates give no reliable activation energy."}, "known_errors": "These calculations missed their check against measurements, in every method. On 31 measured rates of molecules in water, ωB97M-V's barriers are 13 kJ/mol (17%) off on average, which is over a hundredfold in rate. It orders 49 of 53 clearly different pairs of molecules' rates rightly, but its differences are about as far off as the measured ones are large. Against 19 etch rates of Si, Ge and their compounds, each taken as one site's barrier, it's 27 kJ/mol (30%) off, and orders only 16 of 21 clear pairs rightly, so it doesn't predict selectivities. Its 22 activation energies are 30 kJ/mol (51%) too low on average. No molecule tested an oxidation, fluoride's attack on Si, or any bond of Si or Ge but Si–O, and nothing tested HfO₂, ZrO₂, a low-k film or any III–V compound but AlN. In our own tests, three new searches in place of the one, with an earlier and less thorough way of following them up, moved 102 barriers by 4 kJ/mol (6%) on average, 13 of them by over 10, and by at most 26. Converging and vibrating the structures again in a triple-zeta basis on every atom moved 21 smaller cases' barriers by 1.2 kJ/mol (1.4%) on average, and by at most 4. The forces leave out the grid's response. Adding it, on a finer grid, moved 34 structures' free energies by 0.3 kJ/mol on average (0.4% of a typical barrier), and by at most 3.", "separate_reactants": {"about": "The zero of every level is the cluster alone at 1 mol/L, and the etchant together with its waters at 13.8 mol/L, which is pure water's 55.3 shared among such clusters, each in the continuum.", "cluster": {"centre": "As5", "centre's_charge": 1.36, "centre's_neighbours": [{"atoms": "As5–O4", "group": "O(As), which leaves", "length_ang": 1.821, "bond_order": 0.78, "charge": -0.9, "hydrogen_bonds_accepted": 0}, {"atoms": "As5–O6", "group": "OH", "length_ang": 1.848, "bond_order": 0.74, "charge": -0.83, "hydrogen_bonds_accepted": 1, "angle_from_the_leaving_atom": 98}, {"atoms": "As5–O7", "group": "OH", "length_ang": 1.797, "bond_order": 0.83, "charge": -0.86, "hydrogen_bonds_accepted": 0, "angle_from_the_leaving_atom": 99}], "highest_filled_eV": -9.56, "lowest_empty_eV": 1.063}, "etchant_with_its_waters": {"molecules": "4 H₂O", "highest_filled_eV": -11.552}}, "mechanism": "associative: the centre takes a new group, and the bond breaks afterwards", "lowest_path_found": [{"point": "the reactants' complex", "molecules": "As₂H₄O₅ + 4 H₂O", "free_energy_at_25_C_kJ_per_mol": {"ωB97M-V": 15.6, "PBE0-D3(BJ)": 10.7, "r²SCAN-D4": 8.3, "LC-ωPBE-D3(BJ)": 16.3, "ωB97M-V in C-PCM": 11.6}, "energy_without_thermal_terms_by_ωB97M-V_kJ_per_mol": -38.9, "centre": "As5", "centre's_charge": 1.35, "centre's_neighbours": [{"atoms": "As5–O4", "group": "O(As), which leaves", "length_ang": 1.829, "bond_order": 0.76, "charge": -0.89, "hydrogen_bonds_accepted": 1}, {"atoms": "As5–O6", "group": "OH", "length_ang": 1.813, "bond_order": 0.82, "charge": -0.85, "hydrogen_bonds_accepted": 0, "angle_from_the_leaving_atom": 100}, {"atoms": "As5–O7", "group": "OH", "length_ang": 1.817, "bond_order": 0.79, "charge": -0.83, "hydrogen_bonds_accepted": 1, "angle_from_the_leaving_atom": 97}]}, {"point": "saddle 1", "what": "Between the two ends of its descents, As5–O9 forms.", "unstable_mode_per_cm": "30i", "that_mode_mostly_changes": ["As5–O9"], "free_energy_at_25_C_kJ_per_mol": {"ωB97M-V": 81.1, "PBE0-D3(BJ)": 76.4, "r²SCAN-D4": 70.7, "LC-ωPBE-D3(BJ)": 83.1, "ωB97M-V in C-PCM": 85.8}, "energy_without_thermal_terms_by_ωB97M-V_kJ_per_mol": 40.1, "note": "By ωB97M-V, with the thermal terms, it lies under a neighbouring minimum, and so is no barrier from that side.", "centre": "As5", "centre's_charge": 1.35, "centre's_neighbours": [{"atoms": "As5–O4", "group": "OH(As), which leaves", "length_ang": 2.152, "bond_order": 0.37, "charge": -0.75, "hydrogen_bonds_accepted": 0}, {"atoms": "As5–O6", "group": "OH", "length_ang": 1.791, "bond_order": 0.86, "charge": -0.86, "hydrogen_bonds_accepted": 0, "angle_from_the_leaving_atom": 93}, {"atoms": "As5–O7", "group": "O", "length_ang": 1.707, "bond_order": 1.08, "charge": -0.93, "hydrogen_bonds_accepted": 3, "angle_from_the_leaving_atom": 93}, {"atoms": "As5–O9", "group": "OH₂", "length_ang": 3.073, "bond_order": 0.05, "charge": -0.82, "hydrogen_bonds_accepted": 0, "angle_from_the_leaving_atom": 175}]}, {"point": "intermediate 1", "what": "an adduct", "molecules": "As₂H₆O₆ + 3 H₂O", "free_energy_at_25_C_kJ_per_mol": {"ωB97M-V": 83.0, "PBE0-D3(BJ)": 77.7, "r²SCAN-D4": 70.4, "LC-ωPBE-D3(BJ)": 86.6, "ωB97M-V in C-PCM": 80.0}, "energy_without_thermal_terms_by_ωB97M-V_kJ_per_mol": 39.4, "centre": "As5", "centre's_charge": 1.34, "centre's_neighbours": [{"atoms": "As5–O4", "group": "OH(As), which leaves", "length_ang": 2.343, "bond_order": 0.24, "charge": -0.78, "hydrogen_bonds_accepted": 0}, {"atoms": "As5–O6", "group": "OH", "length_ang": 1.793, "bond_order": 0.86, "charge": -0.86, "hydrogen_bonds_accepted": 0, "angle_from_the_leaving_atom": 90}, {"atoms": "As5–O7", "group": "O", "length_ang": 1.708, "bond_order": 1.08, "charge": -0.93, "hydrogen_bonds_accepted": 3, "angle_from_the_leaving_atom": 91}, {"atoms": "As5–O9", "group": "OH₂", "length_ang": 2.49, "bond_order": 0.19, "charge": -0.75, "hydrogen_bonds_accepted": 0, "angle_from_the_leaving_atom": 176}]}, {"point": "held point 1", "what": "No lower saddle was found for this part, in which As5–O4 breaks. In its place this is the structure relaxed with O4–As5 held apart, from which DFT falls to the bonded side when it's let go.", "force_left_on_that_bond_eV_per_ang": 0.01, "free_energy_at_25_C_kJ_per_mol": {"ωB97M-V": 82.7, "PBE0-D3(BJ)": 78.4, "r²SCAN-D4": 70.6, "LC-ωPBE-D3(BJ)": 85.6, "ωB97M-V in C-PCM": 89.0}, "energy_without_thermal_terms_by_ωB97M-V_kJ_per_mol": 38.6, "note": "By ωB97M-V, with the thermal terms, it lies under a neighbouring minimum, and so is no barrier from that side.", "centre": "As5", "centre's_charge": 1.38, "centre's_neighbours": [{"atoms": "As5–O4", "group": "OH(As), which leaves", "length_ang": 3.45, "bond_order": 0, "charge": -0.87, "hydrogen_bonds_accepted": 0}, {"atoms": "As5–O6", "group": "OH", "length_ang": 1.822, "bond_order": 0.79, "charge": -0.82, "hydrogen_bonds_accepted": 1, "angle_from_the_leaving_atom": 94}, {"atoms": "As5–O7", "group": "O", "length_ang": 1.69, "bond_order": 1.15, "charge": -0.93, "hydrogen_bonds_accepted": 3, "angle_from_the_leaving_atom": 76}, {"atoms": "As5–O9", "group": "OH₂", "length_ang": 2.167, "bond_order": 0.39, "charge": -0.68, "hydrogen_bonds_accepted": 0, "angle_from_the_leaving_atom": 172}]}, {"point": "the products' complex", "molecules": "2 AsH₃O₃ + 3 H₂O", "free_energy_at_25_C_kJ_per_mol": {"ωB97M-V": 11.7, "PBE0-D3(BJ)": 5.5, "r²SCAN-D4": 2.5, "LC-ωPBE-D3(BJ)": 10.4, "ωB97M-V in C-PCM": 6.0}, "energy_without_thermal_terms_by_ωB97M-V_kJ_per_mol": -39.1, "centre": "As5", "centre's_charge": 1.36, "centre's_neighbours": [{"atoms": "As5–O4", "group": "OH(As), which leaves", "length_ang": 3.921, "bond_order": 0, "charge": -0.83, "hydrogen_bonds_accepted": 1}, {"atoms": "As5–O6", "group": "OH", "length_ang": 1.835, "bond_order": 0.74, "charge": -0.84, "hydrogen_bonds_accepted": 1}, {"atoms": "As5–O7", "group": "OH", "length_ang": 1.781, "bond_order": 0.86, "charge": -0.86, "hydrogen_bonds_accepted": 0}, {"atoms": "As5–O9", "group": "OH", "length_ang": 1.831, "bond_order": 0.76, "charge": -0.84, "hydrogen_bonds_accepted": 1}]}], "barrier": {"at_25_C_kJ_per_mol": {"ωB97M-V": 83.0, "PBE0-D3(BJ)": 78.4, "r²SCAN-D4": 70.7, "LC-ωPBE-D3(BJ)": 86.6, "ωB97M-V in C-PCM": 89.0}, "range_over_the_methods_kJ_per_mol": 18.3, "that_range_as_percent_of_ωB97M-V's_barrier": 22, "by_ωB97M-V_it_runs": "from the separate reactants to intermediate 1", "its_parts_by_ωB97M-V_kJ_per_mol": {"energy_in_a_vacuum": 33.0, "the_continuum": 6.5, "zero_point_energy": 3.8, "thermal_enthalpy": 3.0, "minus_T_times_entropy": 36.7}, "the_same_rise_by_the_structures'_B3LYP-D4_kJ_per_mol": 64.0}, "rates": [{"celsius": 25, "barrier_by_ωB97M-V_kJ_per_mol": 83.0, "log10_of_the_rate_per_second_in_pure_water": {"ωB97M-V": -1.7, "PBE0-D3(BJ)": -0.9, "r²SCAN-D4": 0.4, "LC-ωPBE-D3(BJ)": -2.4, "ωB97M-V in C-PCM": -2.8}}, {"celsius": 80, "barrier_by_ωB97M-V_kJ_per_mol": 90.9, "log10_of_the_rate_per_second_in_pure_water": {"ωB97M-V": -0.6, "PBE0-D3(BJ)": 0.1, "r²SCAN-D4": 1.2, "LC-ωPBE-D3(BJ)": -1.1, "ωB97M-V in C-PCM": -1.5}}, {"celsius": 160, "barrier_by_ωB97M-V_kJ_per_mol": 103.0, "log10_of_the_rate_per_second_in_pure_water": {"ωB97M-V": 0.5, "PBE0-D3(BJ)": 1.1, "r²SCAN-D4": 2.0, "LC-ωPBE-D3(BJ)": 0.2, "ωB97M-V in C-PCM": -0.2}}], "another_path": {"mechanism": "direct: no adduct of the new group was found to lie on the path", "points": ["the reactants' complex", {"point": "saddle 2", "what": "Between the two ends of its descents, As5–O9 forms and As5–O4 breaks.", "unstable_mode_per_cm": "38i", "that_mode_mostly_changes": ["As5–O9"], "free_energy_at_25_C_kJ_per_mol": {"ωB97M-V": 87.1, "PBE0-D3(BJ)": 83.9, "r²SCAN-D4": 76.5, "LC-ωPBE-D3(BJ)": 91.9, "ωB97M-V in C-PCM": 93.9}, "energy_without_thermal_terms_by_ωB97M-V_kJ_per_mol": 40.7, "centre": "As5", "centre's_charge": 1.35, "centre's_neighbours": [{"atoms": "As5–O4", "group": "OH(As), which leaves", "length_ang": 2.143, "bond_order": 0.38, "charge": -0.75, "hydrogen_bonds_accepted": 0}, {"atoms": "As5–O6", "group": "OH", "length_ang": 1.815, "bond_order": 0.82, "charge": -0.85, "hydrogen_bonds_accepted": 0, "angle_from_the_leaving_atom": 92}, {"atoms": "As5–O7", "group": "O", "length_ang": 1.702, "bond_order": 1.09, "charge": -0.93, "hydrogen_bonds_accepted": 3, "angle_from_the_leaving_atom": 93}, {"atoms": "As5–O9", "group": "OH₂", "length_ang": 2.953, "bond_order": 0.07, "charge": -0.83, "hydrogen_bonds_accepted": 0, "angle_from_the_leaving_atom": 174}]}, "the products' complex"], "barrier_at_25_C_kJ_per_mol": {"ωB97M-V": 87.1, "PBE0-D3(BJ)": 83.9, "r²SCAN-D4": 76.5, "LC-ωPBE-D3(BJ)": 91.9, "ωB97M-V in C-PCM": 93.9}}, "net_reaction": {"about": "That bond's reaction with the neutral reagent, between separate molecules in the continuum with no explicit water, each at 1 mol/L but for water, which is pure. Against eight measured equilibria, ωB97M-V's net reactions are 28 kJ/mol (109%) too favourable for the four in which HF replaces a borate's OH, and 6 (47%) off on average for the rest.", "smiles": "O + O[As](O)O[As](O)O >> O[As](O)O + O[As](O)O", "free_energy_at_25_C_kJ_per_mol": {"ωB97M-V": -12.7, "PBE0-D3(BJ)": -11.5, "r²SCAN-D4": -16.2, "LC-ωPBE-D3(BJ)": -11.2, "CCSD(T)": -10.4, "ωB97M-V in C-PCM": -9.1}, "energy_without_thermal_terms_by_ωB97M-V_kJ_per_mol": 17.9}, "other_saddles_or_held_points": {"about": "These are the structures' own B3LYP-D4 energies, with no thermal terms, above the reactants' complex. None is on the paths above.", "list": [{"between": ["the products' complex", "an intermediate with the bond broken and nothing in its place"], "is_a_saddle": true, "energy_kJ_per_mol": 83.0, "changing_bonds_ang": ["As–O 3.09"]}]}, "starts_in_the_search": 10508, "series": ["M(OH)₂–OM(OH)₂, in which what changes is the element M", "As(OH)₂–OAs(OH)₂ with each etchant"], "structures_ang": {"the separate cluster": ["O -0.747 1.045 1.390", "As 0.690 1.654 0.398", "O 1.780 0.318 0.911", "O 0.170 0.983 -1.211", "As -0.522 -0.645 -1.642", "O 0.636 -1.676 -0.636", "O -1.847 -0.708 -0.430", "H -1.339 1.792 1.585", "H 1.476 -0.529 0.504", "H 1.302 -2.069 -1.226", "H -1.599 -0.164 0.357"], "the reactants' complex": ["O -0.527 -1.630 2.202", "As -1.104 0.051 2.572", "O 0.449 0.940 2.688", "O -1.495 0.541 0.836", "As -2.496 -0.360 -0.402", "O -2.820 -1.888 0.517", "O -1.116 -0.930 -1.439", "O -0.286 1.110 -3.074", "O 2.085 0.873 0.466", "O 1.100 -1.585 0.017", "O 0.117 2.341 -0.599", "H 0.123 -1.652 1.451", "H 1.059 0.840 1.913", "H -2.058 -2.127 1.089", "H -0.322 -1.221 -0.918", "H 0.543 0.851 -3.505", "H -0.571 0.311 -2.565", "H 1.494 1.511 -0.021", "H 2.974 1.258 0.479", "H 1.726 -2.285 -0.224", "H 1.623 -0.750 0.111", "H 0.003 2.013 -1.521", "H -0.502 1.787 -0.071"], "saddle 1": ["O -1.391 1.790 -2.816", "As -1.428 2.450 -1.169", "O 0.255 2.105 -0.636", "O -2.193 0.881 -0.369", "As -1.218 -0.893 0.362", "O -0.993 -0.215 2.004", "O 0.255 -0.524 -0.418", "O 0.571 2.021 2.109", "O 0.258 -3.274 1.625", "O 2.305 -1.453 1.035", "O 0.085 -0.437 -3.073", "H -0.847 0.955 -2.928", "H 0.410 1.112 -0.612", "H -0.355 0.549 2.047", "H -2.905 1.137 0.246", "H 0.517 2.204 1.141", "H 1.511 1.866 2.283", "H 0.323 -3.951 0.935", "H 1.041 -2.696 1.478", "H 1.600 -1.014 0.485", "H 2.468 -0.841 1.768", "H -0.435 -1.183 -3.407", "H 0.166 -0.590 -2.089"], "intermediate 1": ["O -1.372 1.741 -2.821", "As -1.482 2.409 -1.171", "O 0.202 2.109 -0.597", "O -2.223 0.856 -0.411", "As -1.085 -1.010 0.435", "O -1.001 -0.223 2.044", "O 0.358 -0.502 -0.326", "O 0.405 2.121 2.145", "O 0.102 -2.924 1.497", "O 2.453 -1.682 0.834", "O 0.148 -0.491 -2.989", "H -0.827 0.905 -2.894", "H 0.374 1.119 -0.539", "H -0.406 0.575 2.080", "H -2.878 1.111 0.263", "H 0.390 2.269 1.169", "H 1.344 2.052 2.376", "H -0.011 -3.687 0.907", "H 1.040 -2.634 1.366", "H 1.765 -1.124 0.377", "H 2.811 -1.121 1.539", "H -0.356 -1.265 -3.282", "H 0.250 -0.604 -2.002"], "held point 1": ["O 0.968 1.815 -3.096", "As -0.330 2.550 -2.104", "O 0.284 2.191 -0.436", "O -1.452 1.106 -2.273", "As -0.942 -1.369 0.075", "O -1.880 -0.503 1.374", "O 0.468 -0.442 0.159", "O -1.813 2.334 1.434", "O -0.331 -2.853 1.531", "O 1.853 -0.574 -2.149", "O 1.800 -1.492 2.254", "H 1.289 0.934 -2.751", "H 0.367 1.213 -0.252", "H -2.777 -0.877 1.441", "H -2.316 1.324 -1.884", "H -1.906 1.360 1.478", "H -1.086 2.446 0.784", "H -0.074 -3.674 1.072", "H 0.509 -2.488 1.956", "H 2.800 -0.537 -1.944", "H 1.393 -0.586 -1.267", "H 1.464 -0.904 1.528", "H 1.712 -0.975 3.070"], "the products' complex": ["O 2.489 0.006 -2.250", "As 0.745 0.209 -2.817", "O 0.257 -1.412 -2.246", "O 0.166 1.228 -1.432", "As 1.775 -0.960 1.396", "O 0.479 -1.800 0.405", "O 3.056 -1.080 0.164", "O -2.466 0.630 -0.904", "O 1.277 0.756 0.995", "O -1.943 -0.849 1.294", "O -0.776 1.169 2.759", "H 3.011 0.798 -2.463", "H 0.382 -1.534 -1.262", "H 2.807 -0.675 -0.711", "H -0.414 -1.570 0.771", "H -1.542 0.904 -1.128", "H -1.315 0.461 2.332", "H 0.579 1.029 1.647", "H -2.934 1.454 -0.702", "H -2.694 -1.404 1.557", "H -2.239 -0.339 0.493", "H -1.300 1.979 2.664", "H 0.600 1.000 -0.562"], "saddle 2": ["O -0.612 2.441 -2.086", "As -0.534 3.445 -0.608", "O 1.022 2.931 0.092", "O -1.517 2.278 0.564", "As -1.132 0.196 0.891", "O -1.115 0.403 2.694", "O 0.545 0.370 0.655", "O -0.367 -2.473 -1.756", "O -0.582 -2.702 1.042", "O 1.898 -1.598 1.884", "O 0.767 0.056 -1.964", "H -0.101 1.589 -2.049", "H 0.988 1.958 0.326", "H -2.006 0.243 3.053", "H -2.477 2.416 0.458", "H -1.236 -2.446 -2.184", "H 0.028 -1.586 -1.925", "H -0.516 -2.641 0.062", "H 0.312 -2.457 1.362", "H 2.644 -1.856 1.323", "H 1.490 -0.812 1.431", "H 0.827 0.133 -0.968", "H 1.675 0.113 -2.298"]}, "run_times": ["search by a learned potential (OrbMol-v2) plus a model of solvation, 3 runs (11 to 23 atoms): 75 to 1,144 s each on 16 vCPUs (AMD EPYC, Intel Xeon).", "convergence of saddles, with the descents to their ends, by B3LYP-D4 in C-PCM water, in PySCF, 5 runs (23 atoms): 428 to 1,652 s each on 8 vCPUs (AMD EPYC, Intel Xeon).", "relaxation of the lowest candidates by B3LYP-D4 in C-PCM water, in PySCF, 4 runs (23 atoms): 56 to 1,024 s each on 8 vCPUs (AMD EPYC, Intel Xeon).", "vibrations by B3LYP-D4 in C-PCM water, in PySCF, 7 runs (11 to 23 atoms): 98 to 1,270 s each on 16 vCPUs (AMD EPYC, Intel Xeon).", "relaxation of the lowest candidates by B3LYP-D4 in C-PCM water, in PySCF, 4 runs (3 to 12 atoms): 17 to 191 s each on 4 vCPUs (AMD EPYC).", "vibrations by B3LYP-D4 in C-PCM water, in PySCF, 3 runs (3 to 12 atoms): 7 to 235 s each on 4 vCPUs (AMD EPYC, Intel Xeon).", "search by a learned potential (OrbMol-v2) plus a model of solvation, 2 runs (3 to 7 atoms): 10 to 149 s each on 4 vCPUs (AMD EPYC).", "def2-TZVPD single points in PySCF, in four functionals in SMD water, and in ωB97M-V also in C-PCM and a vacuum, 10 runs (3 to 23 atoms): 18 to 1,347 s each on 4 vCPUs (AMD EPYC)."]}